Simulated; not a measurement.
{"formula": "K2TiF6", "space_group": "P-3m1", "property": "band gap", "method": {"name": "HSE06, without phonons or spin–orbit coupling, but for the values that name the coupling", "program": "dft", "known_error": "We have no test on such crystals, and in our tests on other compounds of early transition metals HSE06 was usually wider than the measured gap, mostly an edge of absorption, by 0.4 to 1.0 eV."}, "notes": ["Coordinates of k are in the reciprocal axes of the conventional cell."], "caution": "The crystal's structure or ground state is in some doubt; see the notes after the results.", "structure": {"cell": {"a": 5.7, "c": 4.603}, "sites": [["K", "2d", "1/3", "2/3", 0.2998], ["Ti", "1a", 0, 0, 0], ["F", "6i", 0.1576, 0.8424, 0.7735]], "relaxed_in": "r²SCAN", "starting_structure": "a measured one from the Crystallography Open Database"}, "values": {"band_gap_eV": 7.15, "gap_type": "direct", "valence_top_at": "Γ", "conduction_bottom_at": "Γ", "least_direct_gap_eV": 7.15, "band_gap_with_spin_orbit_eV": 7.15}, "ground_state": {"method": "r²SCAN", "program": "dft", "energy_above_hull_meV_per_atom": 0, "band_gap_eV": 5.47, "magnetic_order": "none"}, "notes_on_the_results": {"notes": ["The valence bands are as high at a point near k = (0, 0.27, 0.32), to within 0.01 eV.", "Spin–orbit coupling doesn't change the gap in r²SCAN on this structure, and so is taken not to change HSE06's.", "The remaining notes are on the crystal's structure and ground state.", "Learned potentials relaxed some other structures of this formula and put them higher, and DFT didn't calculate them, so one may still be lower."]}, "run_times": {"this_property": ["HSE06 single point with band energies (9 atoms, 48 k-points, bands at 3 k-points): 11 s on 16 vCPUs (AMD EPYC).", "r²SCAN+SOC single point with band energies (9 atoms, 80 k-points, with a search for the band edges over many further k-points): 7 s on 16 vCPUs (AMD EPYC).", "Together these used 4.8 vCPU-minutes.", "Of these, the runs added for a study of the band edges with spin–orbit coupling (methods run: r²SCAN+SOC) used 1.9 vCPU-minutes.", "A calculation may also rest on runs that weren't added for it."]}}